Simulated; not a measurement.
{"formula": "CrNi2Ir", "space_group": "Pmm2", "property": "altermagnetism and spin splitting", "method": {"name": "r²SCAN", "program": "dft", "known_error": "Its classing of a given order agreed with a second analysis for all 137 antiferromagnets in our tests, so it is as sure as the calculated order and structure."}, "notes": ["The values leave out spin–orbit coupling.", "The remaining notes are on the crystal's structure and ground state.", "r²SCAN puts the magnetic metals Cr, Fe and Co too low in energy beside many of their compounds, so one that has been made can seem unstable, most of all where that element is among its competing phases.", "r²SCAN can give a metal moments that are too large, or that the real one lacks, and can choose the wrong order."], "values": {"is_altermagnet": false, "largest_spin_moment_within_a_sphere_μB": 2.18}, "structure": {"cell": {"a": 2.626, "b": 3.586, "c": 5.101}, "sites": [["Cr", "1a", 0, 0, 0], ["Ni", "1a", 0, 0, 0.4824], ["Ni", "1d", 0.5, 0.5, 0.2527], ["Ir", "1d", 0.5, 0.5, 0.7462]], "relaxed_in": "r²SCAN", "starting_structure": "a calculated one from the Alexandria database"}, "ground_state": {"method": "r²SCAN", "program": "dft", "energy_above_hull_meV_per_atom": 83, "magnetic_order": "antiferromagnetic"}, "notes_on_the_results": {"notes": ["In the calculated order, spins are opposed in all of the Cr–Cr pairs at 2.63 Å and in all at 3.59 Å. The real crystal's pattern can be another.", "It isn't an altermagnet, since a translation takes one spin's atoms to the other's, which makes the two spins' bands the same at every k-point. None of the orders that were searched is one."]}}